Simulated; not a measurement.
{"formula": "Cu2Se3O6", "space_group": "P-1", "property": "band gap", "method": {"name": "HSE06, without phonons or spin–orbit coupling", "program": "dft", "known_error": "In our tests on nine magnetic oxides of copper, HSE06's gap was always wider than the measured one, by 1.4 eV on average."}, "notes": ["Whether the gap is direct is judged in the zone of the magnetic cell, which is twice as large as the crystal's primitive cell and folds its bands.", "The remaining notes are on the crystal's structure and ground state.", "r²SCAN binds monovalent Cu in oxides too weakly against divalent Cu and the metal, by about 0.1 eV for each Cu atom in our test against measurement. So it makes Cu₂O unstable against CuO and Cu, though the real one is stable.", "r²SCAN+rVV10 can choose the wrong magnetic order, or give one to a crystal that really has none."], "structure": {"cell": {"a": 5.773, "b": 6.412, "c": 9.527, "alpha": 90.26, "beta": 91.57, "gamma": 107.16}, "sites": [["Cu", "2i", 0.0631, 0.3251, 0.4084], ["Cu", "2i", 0.2957, 0.6055, 0.0315], ["Se", "2i", 0.0678, 0.9302, 0.8622], ["Se", "2i", 0.3885, 0.8243, 0.3489], ["Se", "2i", 0.3864, 0.4846, 0.6935], ["O", "2i", 0.0478, 0.6709, 0.9176], ["O", "2i", 0.132, 0.9306, 0.6883], ["O", "2i", 0.1536, 0.645, 0.4333], ["O", "2i", 0.2811, 0.8133, 0.1817], ["O", "2i", 0.3861, 0.3093, 0.3698], ["O", "2i", 0.449, 0.4897, 0.8725]], "relaxed_in": "r²SCAN+rVV10", "starting_structure": "a calculated one from the Alexandria database"}, "values": {"band_gap_eV": 0.71, "gap_type": "direct", "least_direct_gap_eV": 0.71, "sizes_of_the_largest_moments_within_atomic_spheres_μB": {"Cu": 0.7, "O": 0.16}}, "ground_state": {"method": "r²SCAN+rVV10", "program": "dft", "energy_above_hull_meV_per_atom": 137, "band_gap_eV": 0.28, "magnetic_order": "antiferromagnetic"}, "run_times": {"this_property": ["HSE06 single point with band energies, 3 runs (44 atoms, 12 k-points, bands at 7 k-points, spin-polarised): 2.2 to 5.8 min each on 32 vCPUs (AMD EPYC), summing to 11 min.", "PBEsol+U single point, 2 runs (44 atoms, 9 k-points, spin-polarised): 11 s each on 16 vCPUs (AMD EPYC).", "PBEsol+U search for the lowest filling of the orbitals (44 atoms, 9 k-points, spin-polarised, light settings): 42 s on 16 vCPUs (AMD EPYC).", "Together these used 5.9 vCPU-hours."]}}